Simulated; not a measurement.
{"formula": "Sn3GeSe4", "space_group": "Pmn2_1", "property": "spin–orbit splittings at the band edges", "method": {"name": "r²SCAN with spin–orbit coupling", "program": "dft", "known_error": "In our tests on 11 semiconductors with no atom heavier than tellurium, r²SCAN's split-off energies were typically 5% under the measured ones (in Carrier and Wei, arXiv:cond-mat/0403409), while its gaps are usually too narrow, and its spin splittings have had only one test against measurement (Sakano et al., arXiv:1205.3005)."}, "notes": ["The bands, and so the gap, were made self-consistent with spin–orbit coupling, with no atom moved.", "Coordinates of k are in the reciprocal axes of the conventional cell.", "The remaining notes are on the crystal's structure and ground state.", "The ground state's two gaps alone don't show whether spin–orbit coupling has inverted the bands.", "With spin–orbit coupling a gap in r²SCAN+rVV10 is usually too narrow, unless the bands are inverted, so it needn't be nearer the real one than the gap without."], "caution": "Some of these results are doubtful; see the notes after them.", "structure": {"cell": {"a": 11.83, "b": 5.971, "c": 5.974}, "sites": [["Sn", "2a", 0, 0.2412, 0], ["Sn", "4b", 0.2498, 0.7526, 0.0022], ["Ge", "2a", 0, 0.7867, 0.4833], ["Se", "2a", 0, 0.2181, 0.5234], ["Se", "2a", 0, 0.7676, 0.0514], ["Se", "4b", 0.2446, 0.7547, 0.5251]], "relaxed_in": "r²SCAN+rVV10", "starting_structure": "a calculated one from the Alexandria database"}, "values": {"r²SCAN_gap_without_the_coupling_eV": 0.38, "r²SCAN_gap_with_the_coupling_eV": 0.23, "valence_top_at": "near k = (0.21, 0.5, 0.48)", "conduction_bottom_at": "near k = (0.18, 0.48, 0.47)", "valence_spin_splitting_meV": 35, "conduction_spin_splitting_meV": 160}, "ground_state": {"method": "r²SCAN+rVV10", "program": "dft", "energy_above_hull_meV_per_atom": 55, "magnetic_order": "none"}, "notes_on_the_results": {"notes": ["In so narrow a gap the coupling may have inverted the bands, which this calculation doesn't check.", "Without the coupling, neither edge is a threefold level that lies clear of the other bands, so no split-off energy is given.", "Spins at the valence edge: the band's two branches lie 35 meV apart. The edge lies 0.113 Å⁻¹ from the zone-boundary point k = (0, 0.5, 0.5), where time reversal makes them meet, and 224 meV higher than the band there. That is more than the splitting, so the edge has been moved by something else, and no linear coefficient describes it.", "Spins at the conduction edge: the next level's spin isn't opposed to the edge's. The edge and the nearest level with an opposed spin lie 158 meV apart. The edge lies 0.102 Å⁻¹ from the zone-boundary point k = (0, 0.5, 0.5), where time reversal makes them meet, and 192 meV lower than the band there. That is more than the splitting, so the edge has been moved by something else, and no linear coefficient describes it.", "The remaining notes are on the crystal's structure and ground state.", "Another structure of this formula, one from OQMD in space group Pm, lies 41 meV per atom below the crystal.", "In r²SCAN+rVV10, a gap as narrow as this crystal's is often half the real one, or less."]}, "run_times": {"this_property": ["r²SCAN single point, 2 runs (16 atoms): 14 s (24 k-points) and 53 s (100 k-points) on 4 vCPUs (Intel Xeon).", "r²SCAN single point with band energies, 3 runs (16 atoms, 64 k-points): from 15 s (bands at 20 k-points) to 34 s (bands at 95 k-points) on 16 vCPUs (AMD EPYC), summing to 69 s.", "r²SCAN single point with band energies, 2 runs (16 atoms, 64 k-points): 45 s (bands at 12 k-points) and 66 s (bands at 9 k-points) on 4 vCPUs (Intel Xeon).", "r²SCAN+SOC single point with band energies (16 atoms, 48 k-points, with a search for the band edges over many further k-points): 1.9 min on 16 vCPUs (AMD EPYC).", "Together these used 61 vCPU-minutes."]}}